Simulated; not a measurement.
{"formula": "LiAsSe2", "space_group": "Cc", "property": "infrared spectrum", "method": {"name": "r²SCAN, from the harmonic vibrations at Γ and the Born charges", "program": "dft", "known_error": "In our tests of r²SCAN on 200 measured infrared and Raman lines of 41 crystals, half of the frequencies were within 1.6% and nine in ten within 7%, soft ones worst, but no intensity was compared with a measurement."}, "notes": ["By symmetry, the optical modes are 10A′ + 11A″, seen in both Raman and infrared spectra.", "Only a few kinds of bond are examined in naming a mode's motion, so it may also stretch others.", "The lines are at their harmonic, transverse frequencies. Stability away from Γ wasn't calculated. Intensities are areas, averaged over directions and for a mole of the formula as it's written. A relative one has the largest as 100. Brackets give the direction of the field that is absorbed. Only the main shares of the kinetic energy are given."], "caution": "Some of these results are doubtful; see the notes after them.", "structure": {"cell": {"a": 12.48, "b": 5.612, "c": 5.637, "beta": 112.72}, "sites": [["Li", "4a", 0, 0.2323, 0], ["As", "4a", 0.2155, 0.283, 0.6711], ["Se", "4a", 0.0136, 0.2634, 0.5193], ["Se", "4a", 0.2574, 0.2869, 0.2768]], "relaxed_in": "r²SCAN", "starting_structure": "a measured one from the Crystallography Open Database"}, "values": {"infrared_active_lines": 21, "strongest_line_cm-1": 175, "its_intensity_km_per_mol": 229, "total_intensity_km_per_mol": 1150, "highest_polar_longitudinal_frequency_cm-1": 300, "lines": [{"frequency_cm-1": 63, "symmetry": "A″ (∥ b)", "relative_intensity": 0, "raman_active": true, "kinetic_energy": "Se 78%, As 20%"}, {"frequency_cm-1": 75, "symmetry": "A′ (⊥ b)", "relative_intensity": 0, "raman_active": true, "kinetic_energy": "Se 69%, As 30%"}, {"frequency_cm-1": 78, "symmetry": "A′ (⊥ b)", "relative_intensity": 0, "raman_active": true, "kinetic_energy": "Se 81%, As 15%"}, {"frequency_cm-1": 82, "symmetry": "A″ (∥ b)", "relative_intensity": 0, "raman_active": true, "kinetic_energy": "Se 85%"}, {"frequency_cm-1": 96, "symmetry": "A″ (∥ b)", "relative_intensity": 0, "raman_active": true, "kinetic_energy": "Se 62%, As 34%"}, {"frequency_cm-1": 98, "symmetry": "A′ (⊥ b)", "relative_intensity": 1, "raman_active": true, "kinetic_energy": "Se 90%"}, {"frequency_cm-1": 108, "symmetry": "A″ (∥ b)", "relative_intensity": 3, "raman_active": true, "kinetic_energy": "Se 83%"}, {"frequency_cm-1": 135, "symmetry": "A″ (∥ b)", "relative_intensity": 2, "raman_active": true, "kinetic_energy": "Se 66%, As 28%"}, {"frequency_cm-1": 136, "symmetry": "A′ (⊥ b)", "relative_intensity": 1, "raman_active": true, "kinetic_energy": "Se 73%, As 16%"}, {"frequency_cm-1": 171, "symmetry": "A′ (⊥ b)", "relative_intensity": 28, "raman_active": true, "kinetic_energy": "Li 62%, Se 20%, As 17%"}, {"frequency_cm-1": 175, "symmetry": "A′ (⊥ b)", "relative_intensity": 100, "raman_active": true, "kinetic_energy": "As 41%, Se 31%, Li 27%", "motion": "stretches As–Se"}, {"frequency_cm-1": 180, "symmetry": "A″ (∥ b)", "relative_intensity": 63, "raman_active": true, "kinetic_energy": "Li 86%"}, {"frequency_cm-1": 185, "symmetry": "A″ (∥ b)", "relative_intensity": 0, "raman_active": true, "kinetic_energy": "Li 90%"}, {"frequency_cm-1": 191, "symmetry": "A′ (⊥ b)", "relative_intensity": 11, "raman_active": true, "kinetic_energy": "Li 93%"}, {"frequency_cm-1": 196, "symmetry": "A′ (⊥ b)", "relative_intensity": 84, "raman_active": true, "kinetic_energy": "As 49%, Se 43%", "motion": "stretches As–Se"}, {"frequency_cm-1": 197, "symmetry": "A″ (∥ b)", "relative_intensity": 32, "raman_active": true, "kinetic_energy": "Se 38%, Li 33%, As 28%", "motion": "stretches As–Se"}, {"frequency_cm-1": 203, "symmetry": "A′ (⊥ b)", "relative_intensity": 66, "raman_active": true, "kinetic_energy": "Li 84%"}, {"frequency_cm-1": 203, "symmetry": "A″ (∥ b)", "relative_intensity": 65, "raman_active": true, "kinetic_energy": "As 60%, Se 39%", "motion": "stretches As–Se"}, {"frequency_cm-1": 233, "symmetry": "A″ (∥ b)", "relative_intensity": 1, "raman_active": true, "kinetic_energy": "Li 67%, As 19%"}, {"frequency_cm-1": 272, "symmetry": "A″ (∥ b)", "relative_intensity": 1, "raman_active": true, "kinetic_energy": "As 51%, Se 49%", "motion": "stretches As–Se"}, {"frequency_cm-1": 282, "symmetry": "A′ (⊥ b)", "relative_intensity": 40, "raman_active": true, "kinetic_energy": "As 54%, Se 46%", "motion": "stretches As–Se"}]}, "ground_state": {"method": "r²SCAN", "program": "dft", "energy_above_hull_meV_per_atom": 0, "magnetic_order": "none"}, "notes_on_the_results": {"notes": ["The second strongest line, at 196 cm⁻¹, is 84% as strong as the strongest, so a small error could make them change places.", "The Born charges, as means over directions and each element's atoms, are 1.22 for Li, 2.19 for As and −1.71 for Se. A line's dipole needn't follow from the mean Born charges, since their principal values run from 0.95 to 3.02 for As and from −3.33 to −0.67 for Se.", "The remaining notes are on the crystal's structure and ground state.", "Learned potentials relaxed some other structures of this formula and put them higher, and DFT didn't calculate them, so one may still be lower.", "At its size, the gap in r²SCAN is typically 20 to 40% too narrow, by our tests, and can be under half the real one."]}, "run_times": {"this_property": ["r²SCAN DFPT Γ-point phonons, permittivity and Born charges with their ground state (8 atoms, 128 k-points, 432-point k-mesh for the density and further k-points of its own for the field's response): 2.6 min on 16 vCPUs (AMD EPYC)."]}}